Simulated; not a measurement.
{"formula": "SiP", "space_group": "Cmc2_1", "property": "the gap and the moments in a hybrid functional", "method": {"name": "a hybrid functional, starting from the crystal as relaxed in r²SCAN+rVV10", "program": "dft", "settings": {"hybrid": "r2SCAN0"}, "run_in": "r²SCAN0", "as_run": ["The DFT code calculated the crystal as relaxed in r²SCAN+rVV10, with no atom moved, in r²SCAN0, which has 25% exact exchange at every range, with the rest of exchange and correlation from r²SCAN."], "in_general": "Bands and any moments are made self-consistent in the hybrid from the ground state's magnetic order, with atoms held and without spin–orbit coupling. The less a crystal screens, the more exact exchange it needs. In our tests against 125 nonmagnetic solids' measured gaps, HSE06 was mostly nearer where PBE0 gave under 5 eV, which averaged 0.5 too wide. PBE0 was nearer above. Beyond 6.5 eV both fell short. The DFT code gives the levels and the moments, and our own scripts find the band edges among them."}, "notes": ["The DFT code calculated the crystal as relaxed in r²SCAN+rVV10, with no atom moved, in r²SCAN0, which has 25% exact exchange at every range, with the rest of exchange and correlation from r²SCAN."], "structure": {"cell": {"a": 3.518, "b": 20.508, "c": 13.827}, "sites": [["Si", "4a", 0, 0.0599, 0], ["Si", "4a", 0, 0.1707, 0.0416], ["Si", "4a", 0, 0.2021, 0.6129], ["Si", "4a", 0, 0.205, 0.4438], ["Si", "4a", 0, 0.4326, 0.9288], ["Si", "4a", 0, 0.4356, 0.0981], ["P", "4a", 0, 0.0004, 0.6401], ["P", "4a", 0, 0.1138, 0.3521], ["P", "4a", 0, 0.2311, 0.9018], ["P", "4a", 0, 0.3106, 0.6423], ["P", "4a", 0, 0.3444, 0.1897], ["P", "4a", 0, 0.4589, 0.3993]], "relaxed_in": "r²SCAN+rVV10", "starting_structure": "a measured one from the Crystallography Open Database"}, "values": {"band_gap_by_r²SCAN0_in_eV": 2.66}, "notes_on_the_results": {"notes": ["Band gap (r²SCAN0): 2.66 eV, indirect, from a point near k = (0.07, 0.11, 0) to a point near k = (0.36, 0.93, 0). The least direct gap is 2.80 eV, at a point near k = (0, 0.28, 0). r²SCAN+rVV10's own gap is 1.41 eV, and its least direct gap is 1.56 eV. Here k is in the reciprocal axes of the conventional cell."]}, "run_times": {"this_calculation": ["r²SCAN0 single point with band energies (24 atoms, 40 k-points, bands at 8 k-points): 3.5 min on 32 vCPUs (Intel Xeon)."]}}